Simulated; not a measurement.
{"formula": "Ba3CaBi2O9", "space_group": "Immm", "property": "Bader charges", "method": {"name": "r²SCAN, with Bader's analysis of the density", "program": "our DFT code", "known_error": "In our tests on over 100 crystals, our DFT code's and VASP's mean charges of an element differed by 0.01 e in the median, and by about 0.3 e at most, in perchlorates, where our DFT code's match a calculation with all the electrons."}, "notes": ["Sites are numbered by element in the order of the structure's list, and are given only where an element's atoms differ by 0.05 e or more.", "A Bader charge is not an oxidation state: in a salt it's usually smaller, and in an alloy it also counts how the atoms share the space.", "Our own script averages the atoms' charges, and gives any maximum of the density on a bond between two like atoms of a non-metal or metalloid to those atoms.", "The values leave out spin–orbit coupling."], "structure": {"cell": {"a": 6.078, "b": 8.56, "c": 18.268}, "sites": [["Ba", "4g", 0, 0.2411, 0], ["Ba", "8l", 0, 0.2528, 0.3316], ["Ca", "4i", 0, 0, 0.1666], ["Bi", "2b", 0, 0.5, 0.5], ["Bi", "2c", 0.5, 0.5, 0], ["Bi", "4j", 0.5, 0, 0.3332], ["O", "4h", 0, 0.2444, 0.5], ["O", "8l", 0, 0.2631, 0.1591], ["O", "8m", 0.2452, 0, 0.4193], ["O", "8m", 0.2555, 0, 0.2555], ["O", "8m", 0.2624, 0, 0.0793]], "relaxed_in": "r²SCAN", "starting_structure": "a calculated one from the Materials Project"}, "values": {"mean_charges_e": {"Ba": 1.61, "Ca": 1.57, "Bi": 2.59, "O": -1.29}, "charges_of_unlike_sites_e": {"O1": -1.28, "O2": -1.26, "O3": -1.27, "O4": -1.32, "O5": -1.29}, "mean_basin_volumes_Å3": {"Ba": 23.9, "Ca": 10.7, "Bi": 12.1, "O": 14.6}}, "ground_state": {"method": "r²SCAN", "program": "our DFT code", "energy_above_hull_meV_per_atom": 0, "magnetic_order": "none"}, "notes_on_the_results": {"notes": ["The remaining notes are on the crystal's structure and ground state.", "At its size, the gap in r²SCAN is typically 20 to 40% too narrow, by our tests, and can be under half the real one."]}, "run_times": {"this_property": ["Our DFT code, r²SCAN single point with Bader charges (30 atoms, 72 k-points): 19 s on 16 vCPUs (AMD EPYC)."]}}